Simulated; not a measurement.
{"formula": "Tl2PaZr2Se6", "space_group": "C2/m", "property": "magnetic ground state among collinear orders", "method": {"name": "r²SCAN+rVV10", "program": "dft", "known_error": "On compounds of Ce, Yb and the actinides in our tests, it told rightly whether a magnet has a net moment or is an antiferromagnet in 29 of 41, and gave moments to 30 of 43 that have no magnetic order. Its competing phases and elements may have used any of our builds. Put on one zero, their energies agreed within 0.13 meV per atom in nine of ten, but about one magnetic run in fifty ended in another state."}, "notes": ["The moments are spins alone, and a site's is that within a sphere whose radius is about 0.4 of its atom's shortest bond.", "The values with spin–orbit coupling rest on a further run, with no atom moved and the spins started along c. All the others leave it out.", "The polarisation is averaged over about 0.1 eV.", "Few compounds of Pa have been made, so a missing competing phase is likelier than usual.", "A partly filled 5f shell has several states in r²SCAN, and a calculation can end in one that is up to 0.1 eV per atom above the lowest, with another gap and another ranking of the magnetic orders. In our tests, r²SCAN's volumes for metals with moments on uranium, plutonium or americium ran from 6% too small to 15% too large.", "r²SCAN+rVV10 can give a metal moments that are too large, or that the real one lacks, and can choose the wrong order."], "caution": "Some of these results are doubtful; see the notes after them.", "structure": {"cell": {"a": 6.736, "b": 11.693, "c": 8.222, "beta": 105.41}, "sites": [["Tl", "4g", 0, 0.1633, 0], ["Pa", "2c", 0, 0, 0.5], ["Zr", "4h", 0, 0.3338, 0.5], ["Se", "4i", 0.2793, 0, 0.2938], ["Se", "8j", 0.2388, 0.1714, 0.7051]], "relaxed_in": "r²SCAN+rVV10", "starting_structure": "a calculated one from the Alexandria database"}, "values": {"magnetic_order": "ferromagnetic", "kind_of_order_is_decided_in_this_method": false, "net_moment_μB_per_formula_unit": 2.97, "magnetisation_T": 0.11, "site_moments_μB": {"Pa": 0.96, "Zr": 0.47}, "spin_polarisation_at_fermi_level_percent": 46, "with_spin_orbit": {"sizes_of_spin_moments_μB": {"Pa": 0.86, "Zr": 0.46}, "net_spin_moment_μB_per_formula_unit": 2.85}, "without_it_on_the_same_k_points": {"sizes_of_spin_moments_μB": {"Pa": 0.96, "Zr": 0.46}, "net_spin_moment_μB_per_formula_unit": 2.94}, "list_of_orders": [{"order": "parallel spins", "energy_meV_per_magnetic_atom": 0}, {"order": "spins opposed in none of the Pa–Zr pairs at 3.88 Å, none at 3.91 Å, none of the Pa–Pa pairs at 6.74 Å and all at 8.22 Å", "energy_meV_per_magnetic_atom": 0.3}, {"order": "spins opposed in half of the Pa–Zr pairs at 3.88 Å, all at 3.91 Å, 2/3 of the Pa–Pa pairs at 6.74 Å and half at 8.22 Å (0.2 μB on only half of the Zr)", "energy_meV_per_magnetic_atom": 37}]}, "ground_state": {"method": "r²SCAN+rVV10", "program": "dft", "energy_above_hull_meV_per_atom": 56}, "notes_on_the_results": {"notes": ["By their coarse meshes of k-points, the list's energies can be several meV off.", "The moments on protactinium are the spins alone, without the orbital moment, which opposes the spin and is usually as large or larger. The real moments on protactinium, and their order, may be quite different, and in many such metals they vanish.", "The magnetic order is undecided, since the lowest states are too close to rank with confidence. One of them has opposed spins and no net moment, and the values are for another.", "No state is clearly lower than this one, of those found from 16 collinear starts. The list's distances and energies, per Pa or Zr atom, are from rougher runs with fewer k-points, on the structure relaxed from parallel spins. With the two compared states relaxed and with the full k-points, the best other state lies 0.3 meV per Pa or Zr atom lower. That is so slight that parallel spins are shown by convention. The list leaves out further states, from +38 up.", "The minority spin has a gap of 1.58 eV, with the Fermi level within 0.05 eV of its upper edge. DFT can miss strong correlation in the 5f bands of protactinium, so the real states at the Fermi level may be quite different.", "Spin–orbit coupling takes the ground state's density of states at the Fermi level from 0.27 to 0.33 per eV per atom."]}}